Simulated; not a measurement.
{"material": "amorphous Hf₄₄Ba₂₇Si₂₀Al₉ oxide", "family": "optical oxide films and glasses", "design": {"base": "Hf", "second": "Al", "second_percent": 9, "third": "Ba", "third_percent": 27, "fourth": "Si", "fourth_percent": 20}, "nominal_atomic_percent": {"Al": 3.35, "Ba": 10.06, "Hf": 16.39, "O": 62.76, "Si": 7.45}, "method": "One cell of this glass, which learned potentials quenched from the melt and DFT then relaxed. One cell's values scatter about the glass's. Springs kept the hot anions from pairing. So fast a quench leaves more disorder than a real glass has, and the composition may really crystallise or unmix. VASP then calculated the cells in r²SCAN+rVV10 at one k-point, without spin. A learned potential proposes how the ions follow a strain or a field, and directions in which it slides are pinned. That can leave one cell's modulus a fifth too high. The moduli are Voigt's averages, an upper bound. Neighbours are counted within 1.32 times the cation's usual distance to its three nearest anions, and their means are over the cations. The mean bond length averages each kind of bond's median. The formation energy is from the elements' crystals and molecules, with no correction. The electrons' responses are plain r²SCAN's. The spectrum is of independent electrons on a finer mesh, with the empty bands raised by HSE06's shift. Tauc's line is fitted where α is 30,000 to 200,000 per cm, and no gap is given where it ends well below the cells' lowest transitions. The index is at 633 nm, from ε∞ in a finite field, with that spectrum's dispersion.", "check_against_measurements": {"summary": "Against measurements on dense films and bulk glasses of oxides and oxynitrides, this method's mean error, and its root-mean-square error in a change, were: density 1% low and 5% (45 cases); Young's modulus 18% low and 21% (29 cases); index 1% high and 3% (34 cases); dielectric constant κ 3% low and 37% (76 cases); Tauc gap 13% low and 23% (31 cases, and 1 with no value). Over amorphous materials of all sorts, they were 1% high and 2% for 50 bond lengths, and 1% high and 13% for 53 coordination numbers. No formation energy or thermal conductivity was compared.", "properties": {"density": {"bar": "met", "least_change_taken_as_resolved": "12%"}, "Young's modulus": {"bar": "missed, with an error in a change of 21% (23% among films), against a bar of 11% and 64% for predicting no change", "least_change_taken_as_resolved": "26%"}, "refractive index": {"bar": "missed, with an error in a change of 4.1% among films, against a bar of 3.5% and 19% for predicting no change", "least_change_taken_as_resolved": "7%"}, "dielectric constant κ": {"bar": "missed, with an error in a change of 37% (45% among films), against a bar of 15% and 90% for predicting no change", "least_change_taken_as_resolved": "57%"}, "Tauc gap": {"bar": "missed, with an error in a change of 23%, against a bar of 9% and 39% for predicting no change", "least_change_taken_as_resolved": "26%"}, "mean bond length": {"bar": "missed, with an error in a change of 2.7% among films, against a bar of 2% and 22% for predicting no change", "least_change_taken_as_resolved": "4%"}, "mean coordination number": {"bar": "missed, with an error in a change of 13% (15% among films), against a bar of 10% and 69% for predicting no change", "least_change_taken_as_resolved": "17%"}}}, "atoms_in_the_cell": {"Al": 2, "Ba": 10, "Hf": 17, "O": 63, "Si": 8}, "density_g_per_cm3": 6.459, "mean_coordination": 6.054, "mean_bond_length_angstrom": 2.275, "formation_energy_ev_per_atom": -3.474, "static_dielectric_constant": 13.577, "refractive_index": 1.855, "tauc_gap_ev": 5.646, "electronic_dielectric_constant": 3.359, "hse06_gap_between_levels_at_gamma_ev": 5.149, "failures": ["It gave no elastic constants. They came out unstable, which this method's noise can cause."], "structure_from_the_learned_potential": {"cubic_cell_side_angstrom": 11.394, "positions_angstrom": {"Al": [[3.344, 10.205, 7.541], [8.683, 8.143, 6.144]], "Ba": [[10.595, 2.718, 10.392], [9.334, 10.413, 11.272], [4.063, 8.213, 4.177], [7.532, 2.067, 4.057], [1.977, 10.306, 1.06], [10.265, 4.87, 6.347], [5.969, 5.14, 7.091], [2.156, 5.703, 0.691], [3.409, 2.251, 10.667], [6.631, 10.474, 8.597]], "Hf": [[2.501, 4.953, 7.683], [6.078, 8.087, 1.26], [3.724, 1.225, 3.64], [4.87, 4.705, 2.974], [11.044, 7.233, 3.449], [0.805, 8.157, 6.47], [7.566, 6.415, 3.696], [9.833, 11.309, 6.519], [1.504, 10.601, 4.756], [6.294, 5.075, 11.252], [4.505, 7.635, 9.779], [2.127, 4.615, 4.521], [8.505, 9.541, 3.232], [0.368, 10.927, 8.879], [9.518, 6.783, 0.868], [1.72, 1.96, 7.145], [5.511, 11.035, 0.88]], "O": [[9.624, 8.651, 1.84], [11.184, 4.531, 8.7], [1.226, 3.259, 0.548], [1.286, 8.959, 8.371], [9.776, 10.628, 8.463], [4.691, 11.292, 7.104], [7.247, 9.899, 1.404], [8.79, 7.903, 10.537], [0.511, 5.894, 4.569], [1.315, 3.746, 6.221], [7.608, 6.707, 5.667], [1.365, 6.462, 7.267], [5.265, 0.937, 2.356], [4.978, 4.15, 1.112], [10.203, 1.143, 4.766], [6.646, 0.962, 10.967], [10.325, 7.676, 6.601], [4.91, 6.622, 0.164], [1.001, 8.501, 4.354], [5.626, 6.574, 2.81], [9.252, 6.194, 8.677], [3.904, 5.875, 8.848], [6.718, 6.419, 9.509], [10.985, 1.774, 2.128], [9.034, 0.112, 2.718], [7.864, 8.252, 7.903], [0.155, 10.239, 6.299], [2.286, 1.474, 2.142], [0.369, 6.834, 9.823], [3.546, 5.259, 5.98], [5.287, 1.364, 5.064], [6.052, 2.073, 7.591], [2.601, 7.987, 10.525], [2.073, 3.206, 8.725], [4.332, 9.006, 8.362], [10.106, 5.334, 11.005], [6.914, 8.401, 3.36], [3.7, 3.289, 3.854], [2.655, 9.419, 6.111], [8.058, 3.586, 6.798], [4.603, 9.294, 1.742], [11.242, 1.232, 7.616], [0.3, 9.374, 10.583], [3.134, 10.645, 3.6], [8.607, 9.919, 5.538], [0.356, 0.528, 10.518], [3.941, 11.288, 11.195], [7.486, 6.363, 0.98], [8.135, 0.962, 6.781], [2.117, 1.059, 5.24], [5.871, 8.929, 10.72], [9.345, 5.934, 2.763], [3.71, 2.454, 6.926], [7.739, 3.476, 0.115], [3.14, 5.804, 3.157], [5.825, 3.474, 9.949], [2.238, 0.097, 8.145], [1.057, 3.648, 3.146], [6.685, 4.532, 3.931], [0.167, 10.85, 3.215], [0.134, 6.933, 1.561], [9.298, 7.929, 4.274], [8.075, 2.19, 9.175]], "Si": [[8.117, 7.277, 9.183], [7.667, 2.266, 7.575], [4.886, 1.433, 6.631], [1.147, 8.24, 9.831], [1.071, 2.554, 1.987], [10.591, 5.746, 9.508], [7.026, 2.466, 10.458], [10.487, 0.667, 3.237]]}}, "structure_relaxed_by_dft": {"cubic_cell_side_angstrom": 11.355, "positions_angstrom": {"Al": [[3.335, 10.174, 7.524], [8.648, 8.109, 6.117]], "Ba": [[10.56, 2.691, 10.36], [9.313, 10.402, 11.261], [4.087, 8.195, 4.192], [7.489, 2.039, 4.022], [1.969, 10.256, 1.055], [10.226, 4.863, 6.3], [5.951, 5.103, 7.067], [2.174, 5.67, 0.667], [3.408, 2.245, 10.628], [6.63, 10.454, 8.572]], "Hf": [[2.501, 4.916, 7.657], [6.06, 8.049, 1.272], [3.705, 1.217, 3.618], [4.85, 4.686, 2.977], [11.004, 7.226, 3.414], [0.809, 8.114, 6.435], [7.545, 6.383, 3.681], [9.802, 11.281, 6.499], [1.503, 10.564, 4.743], [6.274, 5.062, 11.217], [4.505, 7.61, 9.747], [2.116, 4.616, 4.499], [8.471, 9.513, 3.237], [0.359, 10.863, 8.853], [9.509, 6.76, 0.853], [1.694, 1.953, 7.127], [5.491, 10.971, 0.861]], "O": [[9.622, 8.614, 1.861], [11.131, 4.491, 8.639], [1.23, 3.252, 0.525], [1.285, 8.924, 8.338], [9.719, 10.592, 8.441], [4.668, 11.277, 7.11], [7.229, 9.866, 1.428], [8.769, 7.881, 10.502], [0.519, 5.909, 4.565], [1.311, 3.738, 6.196], [7.547, 6.692, 5.658], [1.379, 6.438, 7.259], [5.246, 0.923, 2.342], [4.953, 4.137, 1.109], [10.174, 1.16, 4.753], [6.63, 0.953, 10.925], [10.287, 7.644, 6.585], [4.893, 6.606, 0.172], [0.995, 8.486, 4.333], [5.614, 6.538, 2.795], [9.194, 6.151, 8.643], [3.89, 5.839, 8.848], [6.673, 6.427, 9.483], [10.937, 1.771, 2.1], [8.996, 0.115, 2.706], [7.838, 8.238, 7.866], [0.153, 10.202, 6.294], [2.271, 1.466, 2.129], [0.364, 6.79, 9.777], [3.547, 5.255, 5.95], [5.25, 1.364, 5.055], [6.033, 2.095, 7.572], [2.596, 7.962, 10.49], [2.041, 3.182, 8.715], [4.329, 8.964, 8.319], [10.072, 5.294, 10.962], [6.876, 8.364, 3.359], [3.67, 3.276, 3.836], [2.645, 9.393, 6.093], [8.048, 3.57, 6.748], [4.572, 9.256, 1.742], [11.179, 1.222, 7.589], [0.273, 9.321, 10.539], [3.127, 10.603, 3.584], [8.575, 9.885, 5.495], [0.375, 0.508, 10.496], [3.915, 11.239, 11.139], [7.47, 6.346, 0.981], [8.084, 0.939, 6.75], [2.121, 1.063, 5.23], [5.851, 8.938, 10.706], [9.336, 5.908, 2.743], [3.688, 2.491, 6.925], [7.726, 3.461, 0.136], [3.134, 5.805, 3.148], [5.821, 3.474, 9.908], [2.222, 0.099, 8.119], [1.038, 3.649, 3.128], [6.665, 4.509, 3.935], [0.165, 10.814, 3.201], [0.167, 6.913, 1.533], [9.247, 7.873, 4.268], [8.064, 2.186, 9.14]], "Si": [[8.086, 7.261, 9.145], [7.65, 2.259, 7.541], [4.857, 1.455, 6.625], [1.141, 8.195, 9.794], [1.06, 2.553, 1.966], [10.546, 5.704, 9.459], [7.016, 2.461, 10.425], [10.451, 0.675, 3.222]]}}, "run_times": ["melt and quench on the learned potential PET-MAD-S 1.6, 5 runs (97 to 100 atoms): 4,236 to 5,547 s each on 4 vCPUs (AMD EPYC, Intel Xeon).", "r²SCAN+rVV10 relaxation in VASP, 6 runs (97 to 100 atoms): 329 to 748 s each on 16 vCPUs (AMD EPYC, Intel Xeon).", "r²SCAN response to a field in VASP, 4 runs (99 to 100 atoms): 935 to 3,220 s each on 16 vCPUs (AMD EPYC, Intel Xeon).", "r²SCAN+rVV10 force constants in VASP, 4 runs (99 to 100 atoms): 502 to 773 s each on 16 vCPUs (AMD EPYC, Intel Xeon).", "r²SCAN+rVV10 elastic constants in VASP, 4 runs (97 to 99 atoms): 847 to 1,792 s each on 16 vCPUs (AMD EPYC).", "HSE06 levels in VASP, 4 runs (99 to 100 atoms): 249 to 337 s each on 16 vCPUs (AMD EPYC).", "r²SCAN optical spectrum in VASP, 4 runs (99 to 100 atoms): 552 to 1,020 s each on 16 vCPUs (AMD EPYC, Intel Xeon).", "r²SCAN+rVV10 elastic constants in VASP, with no result, 2 runs: 1,011 to 1,060 s each on 16 vCPUs (AMD EPYC).", "melt and quench on the learned potential PET-MAD-S 1.6 (with VASP's single points, to correct its pressure) (99 atoms): 5,863 s on 4 vCPUs (AMD EPYC)."]}